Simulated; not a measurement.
{"formula": "AgSbF6", "space_group": "Ia-3", "property": "Seebeck coefficient against doping and temperature", "of": {"carriers": "electrons"}, "method": {"name": "Boltzmann equation at a constant relaxation time, on HSE06's bands with spin–orbit coupling, as our own script fitted them to its levels and r²SCAN's", "program": "The DFT code and BoltzTraP2 26.3.1", "known_error": "In our only tests with gaps over 1 eV in r²SCAN, on three oxides and TiCoSb, whose gaps reach 2.2 eV, it fell short of all 14 measured coefficients, typically by a third."}, "notes": ["BoltzTraP2 interpolated the bands from 24 k-points that symmetry leaves distinct, and misses further points near the edges by about 2 meV.", "Each mass is that of one parabolic band with as many electrons and the same conductivity or Seebeck coefficient.", "While one sign of carrier conducts, the coefficient depends on how the relaxation time changes with energy, and not on its length. The second set of values has scattering in proportion to the density of states, which in doped crystals missed measurements by more, nearly always falling short, and sometimes had the wrong sign.", "Doping only moves the Fermi level in the static crystal's bands, which is crude at 10²¹ per cm³. Phonon drag and polarons are left out, and whether the crystal can be so doped or so heated isn't calculated.", "The remaining notes are on the crystal's structure and ground state.", "r²SCAN puts Cu's and Ag's filled d levels too high, so such a compound's gap is typically 1 to 2 eV too narrow, and can close.", "With spin–orbit coupling a gap in r²SCAN is usually too narrow, so it needn't be nearer the real one than the gap without."], "caution": "Some of these results are doubtful; see the notes after them.", "values": {"net_doping_per_cm3": [1e+18, 1e+19, 1e+20, 1e+21], "seebeck_coefficient_microvolt_per_K": {"300 K": [-419, -228, -76, null], "600 K": [-509, -313, -134, null], "900 K": [-561, -364, -178, null]}, "seebeck_coefficient_with_scattering_by_density_of_states_microvolt_per_K": {"300 K": [-370, -184, -53, null], "600 K": [-462, -268, -98, null], "900 K": [-514, -317, -136, null]}, "conductivity_over_relaxation_time_1e18_per_ohm_m_s": {"300 K": [0.05, 0.5, 4.9, null], "600 K": [0.049, 0.49, 4.8, null], "900 K": [0.048, 0.48, 4.7, null]}, "fermi_level_above_the_conduction_band_bottom_eV": {"300 K": [-0.06, 0.01, 0.13, null], "600 K": [-0.18, -0.05, 0.12, null], "900 K": [-0.31, -0.13, 0.09, null]}, "conductivity_mass_in_electron_masses": {"300 K": [0.57, 0.57, 0.57, null], "600 K": [0.57, 0.57, 0.58, null], "900 K": [0.58, 0.59, 0.59, null]}, "seebeck_mass_in_electron_masses": {"300 K": [0.56, 0.56, 0.57, null], "600 K": [0.56, 0.56, 0.56, null], "900 K": [0.56, 0.56, 0.57, null]}, "highest_power_factor_over_relaxation_time_1e10_W_per_m_K2_s": {"300 K": 3.2, "600 K": 8.6, "900 K": 16}, "doping_at_that_power_factor_per_cm3": {"300 K": 4e+19, "600 K": 1e+20, "900 K": 6e+20}, "seebeck_coefficient_at_that_power_factor_microvolt_per_K": {"300 K": -128, "600 K": -136, "900 K": -77}, "with_a_coefficient_of_at_least_100_microvolt_per_K": {"highest_power_factor_over_relaxation_time_1e10_W_per_m_K2_s": {"900 K": 16}, "doping_at_that_power_factor_per_cm3": {"900 K": 2e+20}, "seebeck_coefficient_at_that_power_factor_microvolt_per_K": {"900 K": -124}}, "gap_of_these_bands_eV": 3.57}, "structure": {"cell": {"a": 9.72}, "sites": [["Ag", "8a", 0, 0, 0], ["Sb", "8b", 0.25, 0.25, 0.25], ["F", "48e", 0.1039, 0.1361, 0.3118]], "relaxed_in": "r²SCAN", "starting_structure": "a measured one from the Crystallography Open Database"}, "ground_state": {"method": "r²SCAN", "program": "dft", "energy_above_hull_meV_per_atom": 0, "magnetic_order": "none"}, "notes_on_the_results": {"notes": ["The bands are r²SCAN's, corrected by a fit to HSE06's own levels at 26 k-points. Near the edges the fit misses a point that is left out of it by about 1 meV, on average.", "The bands have a gap of 3.57 eV, against a gap of 2.11 eV in r²SCAN with spin–orbit coupling.", "Within 0.3 eV of their bottom, the conduction bands have minima at Γ (one valley).", "A null Seebeck coefficient at one doping is where the Fermi level would lie over 0.5 eV beyond the gap, which wasn't calculated.", "The highest power factor is sought among the dopings of 10¹⁷ to 10²¹ per cm³ that give the coefficient the carriers' own sign, and leave the Fermi level within 0.5 eV of the gap. At 900 K its coefficient is under 100 μV/K in size, so the carriers' own conduction of heat would leave a poor thermoelectric.", "The remaining notes are on the crystal's structure and ground state.", "Learned potentials relaxed some other structures of this formula and put them higher, and DFT didn't calculate them, so one may still be lower.", "The ground state's band edges weren't searched for again with spin–orbit coupling, so its gap with that may be too wide."]}, "run_times": {"this_property": ["r²SCAN+SOC single point with band energies, 4 runs (32 atoms, 3×3×3 k-mesh): from 13 s (bands at 2 k-points) to 47 s (bands at 35 k-points) on 16 vCPUs, summing to 1.7 min.", "Gaussian-process model of a hybrid's correction to the bands, 3 runs: 1 s each on 4 vCPUs (AMD EPYC), summing to 3 s.", "HSE06+SOC single point with band energies, 4 runs (32 atoms, 2×2×2 k-mesh, light settings): from 77 s (bands at 5 k-points) to 2.6 min (bands at 6 k-points) on 32 vCPUs, summing to 7.8 min.", "BoltzTraP2, band interpolation and Boltzmann transport (32 atoms, 21 bands, 24 irreducible k-points): 5 s on 4 vCPUs (AMD EPYC).", "BoltzTraP2, band interpolation and search for valleys (32 atoms, 21 bands, 24 irreducible k-points): 2 s on 4 vCPUs (AMD EPYC).", "Together these used 4.6 vCPU-hours."]}}